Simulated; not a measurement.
{"formula": "ZnMoF6", "space_group": "R-3", "property": "surface energy and band edges", "of": {"face": "(1 1 -2 0)", "termination": "half a plane of F, with half a plane of F at 0.66 Å and F at 0.91 Å beneath it as cut"}, "method": {"name": "r²SCAN+U (U = 2.7 eV on Mo) on a slab", "program": "dft"}, "notes": ["Those differ slightly, which adds to the error of any difference between the runs, and can by itself fail a check.", "The cut isn't flat, but goes round some atoms.", "The cut breaks 9.7 Zn–F (2.02 Å) bonds per nm², for the two new faces together.", "In the slab, the orbitals that have a U started from the crystal's own filling. The free atoms were slightly shaken. The outer ions' other fillings weren't searched, and one may lie lower.", "The slab is bare and stoichiometric. A learned potential (PET-OMat) chose its cut and starting positions, from which r²SCAN+U relaxed it.", "The remaining notes are on the crystal's structure and ground state.", "The gap in r²SCAN+U may be too narrow, but a U on Mo or W can also open a gap in a crystal that is really a metal.", "r²SCAN+U can choose the wrong magnetic order, or give one to a crystal that really has none."], "caution": "Some of these results are doubtful; see the notes after them.", "values": {"surface_energy_J_per_m2": null, "ionisation_energy_eV": null, "electron_affinity_eV": null}, "structure": {"cell": {"a": 5.077, "c": 14.115}, "sites": [["Zn", "3a", 0, 0, 0], ["Mo", "3b", 0, 0, 0.5], ["F", "18f", 0.0075, 0.3733, 0.2498]], "relaxed_in": "r²SCAN+U (U = 2.7 eV on Mo)", "starting_structure": "a calculated one from the Materials Project", "slab": {"atoms": 40, "thickness_A": 12.7, "surface_cell": {"a": 5.54, "b": 7.52, "gamma": 83.2}}}, "ground_state": {"method": "r²SCAN+U", "program": "dft", "energy_above_hull_meV_per_atom": 0, "magnetic_order": "ferromagnetic", "kind_of_order_is_decided_in_this_method": false}, "notes_on_the_results": {"notes": ["The slab, or the cell that it's set against, may not have kept the crystal's state of spins and orbitals. So its figures are unreliable, and none is given as a value.", "The remaining notes are on the crystal's structure and ground state.", "The magnetic order is undecided, since the lowest states are too close to rank with confidence.", "The gap depends on the order: in r²SCAN+U and on the same k-points, another state, with opposed spins and no net moment, has a gap that is 0.05 eV wider."], "on_the_method": {"known_error": "None applies, since it gives no value."}}, "run_times": {"this_property": ["The learned potential PET-OMat, first guess at the structure, which DFT may not use (8 atoms): 7 s on 4 vCPUs (Intel Xeon).", "The learned potential PET-OMat, screening and relaxations of candidate slabs, 3 runs (at most 96 atoms): from 79 s (1 face) to 10 min (14 faces) on 16 vCPUs (AMD EPYC), summing to 13 min.", "r²SCAN+U relaxation in a fixed cell, 8 runs (spin-polarised): from 19 s (8 atoms, 120 k-points, 5 steps) to 4.1 min (48 atoms, 12 k-points, cell with vacuum, 9 steps) on 16 vCPUs (Intel Xeon), summing to 13 min.", "r²SCAN+U single point, 3 runs (8 atoms, spin-polarised): from 16 s (108 k-points) to 17 s (112 k-points) on 4 vCPUs (Intel Xeon), summing to 49 s.", "r²SCAN+U single point, 5 runs (spin-polarised, cell with vacuum): from 24 s (24 atoms, 16 k-points) to 67 s (40 atoms, 12 k-points) on 16 vCPUs (Intel Xeon), summing to 3.5 min.", "r²SCAN+U single point with band energies (48 atoms, 12 k-points, bands at 29 k-points, spin-polarised, cell with vacuum): 56 s on 16 vCPUs (AMD EPYC).", "r²SCAN+U single point with band energies (8 atoms, 4×4×4 k-mesh, bands at 1 k-point, spin-polarised): 8 s on 4 vCPUs (Intel Xeon).", "HSE06 single point (8 atoms, 4×4×4 k-mesh, spin-polarised): 11 s on 16 vCPUs (AMD EPYC).", "PBEsol+U single point, 2 runs (8 atoms, 25 k-points, spin-polarised): 5 to 6 s each on 4 vCPUs (AMD EPYC).", "PBEsol+U search for the lowest filling of the orbitals (8 atoms, 25 k-points, spin-polarised, light settings): 10 s on 4 vCPUs (AMD EPYC).", "HSE06 single point (8 atoms, 4×4×4 k-mesh, spin-polarised): 23 s on 16 vCPUs (AMD EPYC).", "Together these used 8.4 vCPU-hours.", "These runs were for 4 cuts of its faces together."]}}